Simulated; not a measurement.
{"formula": "PtAu2Ga2Sn2", "space_group": "C2/m", "property": "relaxed structure and formation energy", "method": {"name": "r²SCAN", "program": "dft", "known_error": "On alloys and other crystals with few anions or none in our tests, it missed measured formation enthalpies by 0.05 eV per atom and volumes by 1.5% on average. Its competing phases and elements may have used any of our builds. Put on one zero, their energies agreed within 0.13 meV per atom in nine of ten, but about one magnetic run in fifty ended in another state."}, "notes": ["A learned potential took the relaxation's first steps, and DFT finished it. No distortion of lower symmetry was looked for, except any that an order of spins or orbitals brings, so the crystal may be unstable against one.", "The values with spin–orbit coupling rest on a further run, with no atom moved. All the others leave it out.", "The hull is built from a list of measured and predicted phases of these elements, in the same method. Most of those were relaxed by a learned potential and then loosely by DFT, which in a few left the potential's cell as it was.", "In our tests the cohesive energies of 22 transition metals missed by 0.4 eV per atom on average, and a compound carries its elements' errors in proportion.", "The states at the Fermi level are averaged over about 0.1 eV.", "The formation energy is relative to fcc Pt, fcc Au, α-Ga and grey Sn.", "Our list of phases has no other structure of this formula, so none was compared.", "r²SCAN puts grey tin, the reference for Sn, about 0.1 eV per atom too far below white tin, the metal (against the real difference in Mehl et al., arXiv:2010.07168). So a metal's formation energy can be about 0.1 eV too high for each Sn atom, as our fit to measured intermetallics also finds, with a wide scatter. That changes its energy above the hull only where elemental Sn is a competing phase."], "structure": {"cell": {"a": 12.794, "b": 3.965, "c": 6.353, "beta": 117.51}, "sites": [["Pt", "2a", 0, 0, 0], ["Au", "4i", 0.2617, 0, 0.3265], ["Ga", "4i", 0.088, 0, 0.4529], ["Sn", "4i", 0.3712, 0, 0.0449]], "relaxed_in": "r²SCAN", "before_relaxation": {"source": "a calculated one from the Alexandria database", "space_group": "C2/m", "cell": {"a": 13.041, "b": 3.982, "c": 6.429, "beta": 117.9}, "sites": [["Pt", "2a", 0, 0, 0], ["Au", "4i", 0.2619, 0, 0.3278], ["Ga", "4i", 0.0879, 0, 0.4533], ["Sn", "4i", 0.3713, 0, 0.0472]]}}, "values": {"formation_energy_eV_per_atom": -0.249, "energy_above_hull_meV_per_atom": 95, "cohesive_energy_eV_per_atom": 3.78, "band_gap_eV": 0.0, "states_at_fermi_level_per_eV_per_atom": 0.36, "unenhanced_sommerfeld_coefficient_mJ_per_K2_per_mol_of_atoms": 0.86, "density_g_per_cm3": 11.22, "volume_Å3_per_atom": 20.42, "magnetic_order": "none", "formation_energy_with_spin_orbit_eV_per_atom": -0.247, "band_gap_with_spin_orbit_eV": 0.0, "states_at_fermi_level_with_spin_orbit_per_eV_per_atom": 0.37, "dimensions_of_bonding": 3, "is_polar": false, "nearest_neighbours_Å": {"Pt–Ga": 2.56, "Au–Ga": 2.67, "Pt–Sn": 2.68}, "neighbours": {"Pt": "2 Ga at 2.56 Å, 4 Sn at 2.68 Å and 2 Au at 3.02 Å", "Au": "3 Ga (2 at 2.67 and 1 at 2.69 Å), 3 Sn (1 at 2.73 and 2 at 2.95 Å), 1 Pt at 3.02 Å and 2 Au at 3.08 Å", "Ga": "1 Pt at 2.56 Å, 1 Ga at 2.58 Å, 3 Au (2 at 2.67 and 1 at 2.69 Å) and 2 Sn at 3.42 Å", "Sn": "2 Pt at 2.68 Å, 3 Au (1 at 2.73 and 2 at 2.95 Å) and 2 Ga at 3.42 Å"}, "shortest_distances_of_other_pairs_Å": {"Sn–Sn": 3.5, "Pt–Pt": 3.97}, "lowest_mixture_of_other_formulas": [{"formula": "AuSn", "space_group": "P6_3/mmc", "share_of_atoms": 0.571, "formation_energy_eV_per_atom": -0.13, "structure_is_from": "the Materials Project"}, {"formula": "PtGa2", "space_group": "Fm-3m", "share_of_atoms": 0.429, "formation_energy_eV_per_atom": -0.63, "structure_is_from": "the Materials Project"}], "energy_above_that_mixture_meV_per_atom": 95}, "notes_on_the_results": {"notes": ["No lower state came from starting with parallel spins."]}, "run_times": {"relaxation_and_ground_state": ["The learned potential PET-MAD, first guess at the structure, which DFT may not use (7 atoms): 18 s on 4 vCPUs (Intel Xeon).", "r²SCAN single point, 4 runs (7 atoms): from 11 s (225 k-points, light settings) to 21 s (225 k-points, spin-polarised, light settings) on 4 vCPUs (Intel Xeon), summing to 58 s.", "r²SCAN single point (7 atoms, 648 k-points): 11 s on 16 vCPUs (AMD EPYC).", "r²SCAN relaxation, 2 runs (7 atoms): 8 s (288 k-points, 5 steps) and 20 s (648 k-points, 6 steps) on 16 vCPUs (AMD EPYC).", "r²SCAN single point with band energies (7 atoms, 324 k-points, bands at 414 k-points): 11 s on 16 vCPUs (AMD EPYC).", "r²SCAN single point with density of states (7 atoms, 135 k-points, 1,080-point k-mesh for the density of states): 9 s on 16 vCPUs (AMD EPYC).", "r²SCAN+SOC single point with density of states (7 atoms, 135 k-points, 1,080-point k-mesh for the density of states): 35 s on 16 vCPUs (AMD EPYC).", "Together these used 30 vCPU-minutes."]}}